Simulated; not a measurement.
{"formula": "VNiAs", "space_group": "P-62m", "property": "Bader charges", "method": {"name": "r²SCAN, with Bader's analysis of the density", "program": "our DFT code", "known_error": "In our tests on over 100 crystals, our DFT code's and VASP's mean charges of an element differed by 0.01 e in the median, and by about 0.3 e at most, in perchlorates, where our DFT code's match a calculation with all the electrons."}, "notes": ["Sites are numbered by element in the order of the structure's list, and are given only where an element's atoms differ by 0.05 e or more.", "A Bader charge is not an oxidation state: in a salt it's usually smaller, and in an alloy it also counts how the atoms share the space.", "Our own script averages the atoms' charges, and gives any maximum of the density on a bond between two like atoms of a non-metal or metalloid to those atoms.", "Electrons between the atoms, as in an electride, count as an atom's unless the density has a maximum there.", "The remaining notes are on the crystal's structure and ground state.", "r²SCAN can give a metal moments that are too large, or that the real one lacks, and can choose the wrong order.", "r²SCAN's large moments on V made several metals' volumes over 5% too large in our tests."], "caution": "The crystal's structure or ground state is in some doubt; see the notes after the results.", "values": {"mean_charges_e": {"V": 1.12, "Ni": -0.16, "As": -0.96}, "charges_of_unlike_sites_e": {"As1": -0.79, "As2": -1.04}, "mean_basin_volumes_Å3": {"V": 10.5, "Ni": 11.8, "As": 17.4}}, "structure": {"cell": {"a": 6.084, "c": 3.717}, "sites": [["V", "3f", 0.4143, 0, 0], ["Ni", "3g", 0.7484, 0, 0.5], ["As", "1a", 0, 0, 0], ["As", "2d", "1/3", "2/3", 0.5]], "relaxed_in": "r²SCAN", "starting_structure": "a calculated one from the Open Quantum Materials Database"}, "ground_state": {"method": "r²SCAN", "program": "our DFT code", "energy_above_hull_meV_per_atom": 11, "magnetic_order": "antiferromagnetic"}, "notes_on_the_results": {"notes": ["The remaining notes are on the crystal's structure and ground state.", "The crystal lies 11 meV per atom above another structure of this formula, one from the Materials Project in space group Pnma.", "A non-collinear magnetic order, of which none was calculated, is likely to be lower.", "In its magnetic order, a distortion shifts atoms by up to 0.03 Å, which is averaged out in the structure that is given."]}, "run_times": {"this_property": ["Our DFT code, r²SCAN single point with Bader charges (18 atoms, 384 k-points, spin-polarised): 1.8 min on 16 vCPUs (AMD EPYC)."]}}